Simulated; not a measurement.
{"formula": "CuMg2Ta2O8", "space_group": "C2/c", "property": "electric field gradients and quadrupole couplings", "method": {"name": "r²SCAN+U (U = 3 eV on Cu)", "program": "dft", "known_error": "In our tests on 74 crystals, none a known magnet or with a U, 83 quadrupole couplings lay typically 10% from the measured ones, but small ones can be far off, and in four salts with nearly degenerate d orbitals Fe's Mössbauer splittings were mostly 1.6 to 3 times too large."}, "notes": ["The gradients are for atoms at rest. Vzz is the tensor's principal value of largest size. A coupling is the size of eQVzz/h, for the isotope's tabulated quadrupole moment Q (Stone, IAEA, INDC(NDS)-0833, 2021). A site's number counts its element's sites in the structure's order.", "Spin–orbit coupling is left out, which can move the gradients at and beside Ta. In our tests it moved some heavy elements' by next to nothing, and Bi's in Bi₂Se₃ by over half.", "The gradients are those of the magnetic state, whose order, uneven filling of the orbitals or slight distortion can give a site a gradient or an asymmetry that the structure's symmetry forbids. Where it makes a site's atoms differ, the largest is given. An NQR line leaves out the hyperfine field of that order, which would split it.", "The remaining notes are on the crystal's structure and ground state.", "In our tests on ten oxides and oxychlorides of divalent Cu, the gap in r²SCAN with a U missed measured ones by 0.4 eV on average, and was from 1.0 too narrow to 0.4 too wide.", "r²SCAN+U can choose the wrong magnetic order, or give one to a crystal that really has none."], "caution": "Some of these results are doubtful; see the notes after them.", "values": {"sites": {"Cu": {"Vzz_1e21_V_per_m2": 22.3, "asymmetry": 0.0, "Vzz_axis": "towards a neighbouring O", "isotope": "63Cu", "quadrupole_coupling_size_MHz": 119, "highest_NQR_line_MHz": 59.4}, "Mg": {"Vzz_1e21_V_per_m2": 1.53, "asymmetry": 0.54, "isotope": "25Mg", "quadrupole_coupling_size_MHz": 7.36, "highest_NQR_line_MHz": 2.1}, "Ta": {"Vzz_1e21_V_per_m2": 18.0, "asymmetry": 0.28, "isotope": "181Ta", "quadrupole_coupling_size_MHz": 1379, "highest_NQR_line_MHz": 293}, "O1": {"Vzz_1e21_V_per_m2": 3.51, "asymmetry": 0.78, "isotope": "17O", "quadrupole_coupling_size_MHz": 2.17, "highest_NQR_line_MHz": 0.597}, "O2": {"Vzz_1e21_V_per_m2": 2.8, "asymmetry": 0.81, "isotope": "17O", "quadrupole_coupling_size_MHz": 1.73, "highest_NQR_line_MHz": 0.472}, "O3": {"Vzz_1e21_V_per_m2": -2.47, "asymmetry": 0.34, "isotope": "17O", "quadrupole_coupling_size_MHz": 1.53, "highest_NQR_line_MHz": 0.449}, "O4": {"Vzz_1e21_V_per_m2": 1.82, "asymmetry": 0.42, "isotope": "17O", "quadrupole_coupling_size_MHz": 1.12, "highest_NQR_line_MHz": 0.326}}}, "structure": {"cell": {"a": 18.905, "b": 5.979, "c": 5.107, "beta": 91.6}, "sites": [["Cu", "4e", 0, 0.1471, 0.25], ["Mg", "8f", 0.2282, 0.1415, 0.2454], ["Ta", "8f", 0.1156, 0.336, 0.7336], ["O", "8f", 0.0576, 0.1318, 0.5645], ["O", "8f", 0.0718, 0.3893, 0.0667], ["O", "8f", 0.1869, 0.3979, 0.4495], ["O", "8f", 0.1907, 0.1454, 0.8762]], "relaxed_in": "r²SCAN+U (U = 3 eV on Cu)", "starting_structure": "a calculated one from the Materials Project"}, "ground_state": {"method": "r²SCAN+U", "program": "dft", "energy_above_hull_meV_per_atom": 55, "magnetic_order": "ferromagnetic", "kind_of_order_is_decided_in_this_method": false}, "notes_on_the_results": {"notes": ["By Löwdin's projections, Cu's d orbitals hold 9.20 electrons, and dxy + dx²−y² − (dxz + dyz)/2 − dz² is +0.74, with z along the axis of Vzz. These counts move charge from anions to cations, so they compare only between sites with like neighbours, and to about 0.03 electron. A positive imbalance makes Vzz more positive, but uneven p orbitals, which aren't counted, often outweigh it.", "Where the asymmetry is near 1, Vzz's sign and axis say little.", "The remaining notes are on the crystal's structure and ground state.", "The magnetic order is undecided, since the lowest states are too close to rank with confidence.", "The electrons with a U may settle in several states, and this is the lowest that a search found in this cell."]}, "run_times": {"this_property": ["r²SCAN+U single point with electric field gradients (26 atoms, 128 k-points, spin-polarised): 42 s on 16 vCPUs (AMD EPYC).", "r²SCAN+U single point (26 atoms, 128 k-points, spin-polarised): 49 s on 16 vCPUs (AMD EPYC).", "Together these used 24 vCPU-minutes."]}}